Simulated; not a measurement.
{"formula": "CuInS2", "space_group": "Pna2_1", "property": "elastic stiffness", "method": {"name": "r²SCAN, from the stresses under strains of about 1% with the atoms relaxed, at 0 K", "program": "dft", "known_error": "In our tests of r²SCAN on semiconductors and insulators without moments, the bulk modulus was typically 6% from the measured one (167 crystals), and the shear modulus 4%, mostly too high (57)."}, "notes": ["The constants are the independent ones, in Voigt's notation, with x along a and y in the plane of a and b.", "The first three moduli are a polycrystal's, as Hill's means of Reuss's and Voigt's bounds, and they give the sound speeds and the Debye temperature. The hydrostatic bulk modulus is a single crystal's, in the limit of zero pressure. The minimum conductivity is Cahill's estimate of what vibrations alone would carry in the same solid fully disordered, at high temperature, and isn't the crystal's.", "An elastically stable crystal can still have unstable vibrations.", "The remaining notes are on the crystal's structure and ground state.", "r²SCAN puts Cu's and Ag's filled d levels too high, so such a compound's gap is typically 0.6 to 1.1 eV too narrow, and can close."], "values": {"bulk_modulus_GPa": 72.8, "shear_modulus_GPa": 27.1, "young_modulus_GPa": 72.4, "poisson_ratio": 0.33, "elastically_stable": true, "elastic_constants_GPa": {"C11": 111, "C12": 58.7, "C13": 45.5, "C22": 108, "C23": 47.3, "C33": 135, "C44": 23.6, "C55": 21.6, "C66": 26.8}, "density_g_per_cm3": 4.74, "hydrostatic_bulk_modulus_GPa": 72.7, "bulk_modulus_bounds_GPa": [72.7, 72.9], "shear_modulus_bounds_GPa": [26.4, 27.8], "universal_anisotropy_index": 0.28, "bulk_over_shear_modulus": 2.69, "young_moduli_along_x_y_z_GPa": [75.1, 71.9, 109], "linear_compressibilities_along_x_y_z_per_TPa": [4.77, 4.89, 4.09], "longitudinal_sound_speed_km_per_s": 4.79, "transverse_sound_speed_km_per_s": 2.39, "mean_sound_speed_km_per_s": 2.68, "debye_temperature_K": 288, "minimum_lattice_thermal_conductivity_W_per_m_K": 0.7}, "measured": ["Measured on CuInS2 (I-42d): Debye temperature 273 K (calorimetric, low-temperature heat capacity).", "Measured on CuInS2 (chalcopyrite, I-42d): Debye temperature 264 K.", "Measured on CuInS2 (roquesite, I-42d): Debye temperature 273 K (extrapolated to 0 K).", "Measured on CuInS2 (chalcopyrite, I-42d): bulk modulus 71.1 GPa.", "Measured on CuInS2 (I-42d): bulk modulus 75 GPa.", "Measured on CuInS2 (roquesite, I-42d): density 4.74 g/cm³ (X-ray density).", "Measured on CuInS2 (chalcopyrite, I-42d): density 4.75 g/cm³."], "structure": {"cell": {"a": 6.769, "b": 7.797, "c": 6.432}, "sites": [["Cu", "4a", 0.0839, 0.1255, 0], ["In", "4a", 0.0869, 0.624, 0.002], ["S", "4a", 0.0714, 0.1117, 0.6425], ["S", "4a", 0.0925, 0.6389, 0.6143]], "relaxed_in": "r²SCAN", "starting_structure": "a calculated one from the Open Quantum Materials Database"}, "ground_state": {"method": "r²SCAN", "program": "dft", "energy_above_hull_meV_per_atom": 0, "magnetic_order": "none"}, "run_times": {"this_property": ["r²SCAN relaxation in a fixed cell for the elastic constants, 6 runs (16 atoms, 990 k-points): from 5.9 min (4 steps) to 8.3 min (5 steps) on 16 vCPUs (AMD EPYC), summing to 43 min."]}}